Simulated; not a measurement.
{"formula": "LaIr4Sn6", "space_group": "I-42m", "property": "Bader charges", "method": {"name": "r²SCAN, with Bader's analysis of the density", "program": "our DFT code", "known_error": "In our tests on over 100 crystals, our DFT code's and VASP's mean charges of an element differed by 0.01 e in the median, and by about 0.3 e at most, in perchlorates, where our DFT code's match a calculation with all the electrons."}, "notes": ["A Bader charge is not an oxidation state: in a salt it's usually smaller, and in an alloy it also counts how the atoms share the space.", "Our own script averages the atoms' charges, and gives any maximum of the density on a bond between two like atoms of a non-metal or metalloid to those atoms.", "Electrons between the atoms, as in an electride, count as an atom's unless the density has a maximum there.", "The values leave out spin–orbit coupling."], "structure": {"cell": {"a": 7.061, "c": 9.658}, "sites": [["La", "2a", 0, 0, 0], ["Ir", "8i", 0.185, 0.185, 0.4193], ["Sn", "4c", 0, 0.5, 0], ["Sn", "8i", 0.1665, 0.1665, 0.698]], "relaxed_in": "r²SCAN", "starting_structure": "a calculated one from the Alexandria database"}, "values": {"mean_charges_e": {"La": 1.61, "Ir": -1.2, "Sn": 0.53}, "mean_basin_volumes_Å3": {"La": 21.9, "Ir": 23.0, "Sn": 21.2}}, "ground_state": {"method": "r²SCAN", "program": "our DFT code", "energy_above_hull_meV_per_atom": 0, "magnetic_order": "none"}, "run_times": {"this_property": ["Our DFT code, r²SCAN single point with Bader charges (11 atoms, 7×7×7 k-mesh): 53 s on 4 vCPUs (Intel Xeon)."]}}